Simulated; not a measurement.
{"formula": "TlMgBr2Cl", "space_group": "P4/mmm", "property": "refractive index and optical absorption", "method": {"name": "r²SCAN+rVV10 by independent particles, moved to HSE06's gap, without excitons, local fields, phonons or spin–orbit coupling", "program": "dft", "known_error": "In our tests on 54 crystals with direct gaps over 1.2 eV, it missed the refractive index measured below the gap by 3% on average, while Abbe numbers were about a quarter too high, and absorption near the edge was often only half the measured."}, "notes": ["If p, d or f levels of Tl form a band edge, spin–orbit coupling mixes them, which can shrink the spread between polarisations.", "The onsets share the error of HSE06's gap. In our tests on ten halides of Tl or Pb, HSE06 without spin–orbit coupling missed the measured gap by 0.3 eV on average, either way.", "In our tests on five halides of Tl or Pb, HSE06's gap with the coupling was 0.4 to 1.0 eV narrower than the measured one.", "The remaining notes are on the crystal's structure and ground state.", "Without spin–orbit coupling, the gap in r²SCAN+rVV10 of a halide of Tl or Pb is typically about 10% too narrow.", "With spin–orbit coupling a gap in r²SCAN+rVV10 is usually too narrow, so it needn't be nearer the real one than the gap without."], "caution": "Some of these results are doubtful; see the notes after them.", "values": {"refractive_index_at_long_wavelengths": 1.99, "electronic_permittivity": 3.95, "refractive_index_at_589_nm": 2.05, "refractive_index_at_589_nm_by_polarisation": {"across c": 2.04, "along c": 2.05}, "birefringence_at_long_wavelengths": 0.008, "birefringence_at_589_nm": 0.011, "abbe_number": 24, "onset_of_direct_absorption_at_1_per_μm_eV": 4.54, "onset_above_band_gap_eV": 0.17, "onset_of_direct_absorption_at_10_per_μm_eV": 5.15, "direct_absorption_at_589_nm_per_μm": 0, "efficiency_of_an_ideal_solar_cell_0.5_μm_thick_by_direct_absorption_percent": 0.0}, "structure": {"cell": {"a": 5.298, "c": 4.855}, "sites": [["Tl", "1a", 0, 0, 0], ["Mg", "1d", 0.5, 0.5, 0.5], ["Br", "2e", 0, 0.5, 0.5], ["Cl", "1c", 0.5, 0.5, 0]], "relaxed_in": "r²SCAN+rVV10", "starting_structure": "a calculated one from the Alexandria database"}, "ground_state": {"method": "r²SCAN+rVV10", "program": "dft", "energy_above_hull_meV_per_atom": 46, "magnetic_order": "none"}, "notes_on_the_results": {"notes": ["Every transition is moved up by 0.49 eV, which makes the least direct gap 4.41 eV, as in HSE06. The band gap in HSE06 is 4.37 eV, and without phonons nothing is absorbed between the two.", "The transition across r²SCAN+rVV10's least direct gap, at Z, is allowed: its Kane energy 2|p|²/m is 2.86 eV, as a mean over polarisations (0.00 across c and 8.6 along c).", "Some polarisation reaches 1 per μm at 4.43 eV, and at 4.85 eV all of them do, a spread of 0.42 eV. By axis, it is first reached at 4.85 eV across c and 4.43 eV along c.", "Up to 11 eV, the mean ε₂, smoothed by 0.1 eV, has peaks of 6.4 at 6.0 eV and 6.2 at 9.8 eV.", "Spin–orbit coupling, which is left out, narrows the least direct gap by 0.36 eV, and may move the onsets by as much."]}, "run_times": {"this_property": ["HSE06 single point with band energies (5 atoms, 36 k-points, bands at 4 k-points): 7 s on 16 vCPUs (Intel Xeon).", "r²SCAN+rVV10 single point with independent-particle optics (5 atoms, 128 k-points, 48 bands, k·p interpolation between the k-points): 28 s on 4 vCPUs (Intel Xeon).", "r²SCAN+rVV10 single point with independent-particle optics (5 atoms, 128 k-points, 1 k-point for the optics, 13 empty bands): 11 s on 4 vCPUs (Intel Xeon).", "Together these used 4.5 vCPU-minutes."]}}